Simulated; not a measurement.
{"formula": "Ba2SmInSe5", "space_group": "Cmc2_1", "property": "the f ion's valence, multiplet and levels, and the gap that they leave", "method": {"name": "the Hubbard-I limit, starting from the crystal as relaxed in r²SCAN+rVV10", "program": "Elk 10.2.4; Quantum ESPRESSO 7.5 for the free ion's tabulated level and orbital", "run_in": "PBEsol", "as_run": ["Hubbard-I limit, from all-electron PBEsol without spin in Elk, with Sm's 4f electrons held in its core. The model omits their mixing with the bands, and their crystal field. The count is changed on every Sm at once, so a dilute one's levels may differ."], "by_quantity": ["effective moment of the f ion: the free ion's multiplets, at 300 K", "position of the lowest empty 4f level, valence of the f ion: Hubbard-I limit"], "in_general": "All-electron PBEsol holds the f electrons in the core. Half an electron more or fewer gives the energy to gain or lose one. The free ion's multiplets are added, scaled to the lanthanides' measured spectra (from memory) and ionisation energies (NIST). Mixing, crystal field and relaxation are left out. The loss energy is within 0.4 eV of EuO's and Ce₂O₃'s measured gaps, the gain energy 1 eV under Eu₂O₃'s (arXiv:1203.6771, cond-mat/0503667). Elk gives the crystal's levels, Quantum ESPRESSO the free ion's level and orbital, and TRIQS its multiplets. Our own scripts integrate the orbital's repulsion, add these up and choose the valence.", "caveats": ["PBEsol puts the filled bands too high.", "The f level, and any gap that it sets, moves by about 0.3 eV with the size of the sphere in which the f electrons are held.", "Our PAW files hold the 4f electrons of Sm in the core, as those of a trivalent ion, so its 4f moments and levels are left out unless a method treats that shell by name."]}, "notes": ["Hubbard-I limit, from all-electron PBEsol without spin in Elk, with Sm's 4f electrons held in its core. The model omits their mixing with the bands, and their crystal field. The count is changed on every Sm at once, so a dilute one's levels may differ."], "structure": {"cell": {"a": 4.302, "b": 18.905, "c": 13.325}, "sites": [["Ba", "4a", 0, 0.1164, 0], ["Ba", "4a", 0, 0.1312, 0.3675], ["Sm", "4a", 0, 0.211, 0.6646], ["In", "4a", 0, 0.4486, 0.2449], ["Se", "4a", 0, 0.0481, 0.6322], ["Se", "4a", 0, 0.2909, 0.021], ["Se", "4a", 0, 0.3143, 0.3158], ["Se", "4a", 0, 0.3588, 0.6813], ["Se", "4a", 0, 0.4948, 0.9166]], "relaxed_in": "r²SCAN+rVV10", "starting_structure": "a measured one from the Crystallography Open Database"}, "values": {"f_ion's_valence_in_the_Hubbard-I_limit": 3, "energy_to_lift_an_f_electron_into_the_empty_bands_in_the_Hubbard-I_limit_in_eV": 6.7, "energy_to_bring_an_electron_from_the_filled_bands_into_the_f_shell_in_the_Hubbard-I_limit_in_eV": 2.1, "gap_in_the_Hubbard-I_limit_where_it_is_zero_or_a_4f_level_sets_it_in_eV": null, "PBEsol_gap_of_the_bands_other_than_f_at_the_valence_in_the_Hubbard-I_limit_in_eV": 1.0, "free_f_ion's_effective_moment_at_300_K_in_μB": 1.6}, "notes_on_the_results": {"notes": ["Sm is trivalent here, with five 4f electrons. For each Sm, it would cost 6.7 eV to lift one into the empty bands and 2.1 eV to bring one in from the filled bands.", "With trivalent Sm, the other bands have a gap of 1.0 eV, which PBEsol usually makes 1 to 2 eV too small. PBEsol puts the filled bands too high. With Eu³⁺ filling the cells of 15 hosts, the cost of gaining an electron came out 0.2 to 2 eV under the peak of its charge-transfer absorption in them (Dorenbos, J. Mater. Chem. C 11, 8129, 2023), and least so beside Ti, V or S. The 4f levels lie outside that gap, though they may lie just inside the true one.", "Before rounding, the two costs add up to 8.8 eV. Of that, 1.0 eV is the bands' gap, and −0.3 eV comes from Hund's rules and spin–orbit coupling. The other 8.1 eV is mostly the screened repulsion U between evenly spread 4f electrons, and partly the Fermi level's shift as the other bands fill or empty.", "The free ion's ground multiplet is ⁶H5/2, with g = 0.30 and a saturated moment of 0.7 μB, and the next lies 135 meV higher. Its effective moment at 300 K is 1.6 μB, against 0.9 from that multiplet alone.", "Leaving the ion in an excited multiplet gives further strong peaks, which cost up to 2.7 eV more in photoemission, and up to 3.5 eV more in inverse photoemission."]}, "run_times": {"this_calculation": ["Elk, PBEsol all-electron ground state with f electrons in the core, 3 runs (18 atoms): 7.7 to 9.4 min each on 16 vCPUs (AMD EPYC), summing to 25 min."]}}